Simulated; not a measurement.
{"formula": "Sr3ZnIrO6", "space_group": "C2/c", "property": "band gap and magnetic moments under pressure", "method": {"name": "r²SCAN, from cells of slightly less and more volume with the shape and atoms relaxed, at 0 K", "program": "dft", "known_error": "In our tests of r²SCAN on nine mostly stiff crystals without moments, the gap's dE/d ln V was on average 1.0 eV from the measured one and its dE/dP 7 meV per GPa, though a soft crystal's error per GPa can be many times that, and those tests say nothing of a magnet's slopes."}, "notes": ["The remaining notes are on the crystal's structure and ground state.", "The ground state's two gaps alone don't show whether spin–orbit coupling has inverted the bands.", "The magnetic orders were compared without spin–orbit coupling, which is strong on Ir, and can change which is lowest.", "r²SCAN can choose the wrong magnetic order, or give one to a crystal that really has none."], "caution": "Some of these results are doubtful; see the notes after them.", "structure": {"cell": {"a": 9.481, "b": 9.604, "c": 6.592, "beta": 92.91}, "sites": [["Sr", "4e", 0, 0.1135, 0.25], ["Sr", "8f", 0.1804, 0.4316, 0.3852], ["Zn", "4e", 0, 0.7463, 0.25], ["Ir", "4c", 0.25, 0.25, 0], ["O", "8f", 0.0564, 0.3447, 0.0268], ["O", "8f", 0.1286, 0.0899, 0.903], ["O", "8f", 0.2339, 0.3197, 0.7148]], "relaxed_in": "r²SCAN", "starting_structure": "a calculated one from the Materials Project"}, "values": {"gap_slope_with_pressure_meV_per_GPa": -8.9, "gap_slope_with_log_volume_eV": 1.05, "least_direct_gap_slope_with_log_volume_eV": 0.82, "log_moment_slope_with_log_volume": 0.08, "hydrostatic_bulk_modulus_GPa": 118}, "ground_state": {"method": "r²SCAN", "program": "dft", "energy_above_hull_meV_per_atom": 0, "band_gap_eV": 0.15, "band_gap_with_spin_orbit_eV": 0.23, "magnetic_order": "ferromagnetic"}, "notes_on_the_results": {"notes": ["With 1% less and more volume (steps of 0.01 in ln V), and the shape and atoms relaxed, in the same magnetic order, the pressure changes by +1.21 and −1.15 GPa, which is a bulk modulus of 118 GPa. Each 1% of volume changes a by 0.35%, b by 0.37% and c by 0.28%, and the angles too.", "The r²SCAN gap changes by −11 meV when squeezed and by +10 meV when stretched, so dE/d ln V is 1.05 eV and dE/dP is −8.9 meV per GPa.", "The least direct gap changes by −9 meV when squeezed and by +8 meV when stretched, so its dE/d ln V is 0.82 eV and its dE/dP is −6.9 meV per GPa.", "The integral of the spin density's size, which is 0.10 μB per atom, changes by −0.08% when squeezed and by +0.08% when stretched, so d ln m/d ln V is 0.08. The net moment doesn't change.", "A slope of under 1 eV in the volume is within the method's error, so even its sign is unsure.", "Spin–orbit coupling may invert the bands, and these values, which leave it out, could then be far off.", "The remaining notes are on the crystal's structure and ground state.", "The crystal's relaxation began in space group R-3c with 22 atoms in the primitive cell, and didn't keep that symmetry.", "Without a U, the gap in r²SCAN of a compound with moments on an open d shell can be several times too narrow."]}, "run_times": {"this_property": ["r²SCAN relaxation in a fixed cell, 7 runs (44 atoms, 72 k-points, spin-polarised): from 48 s (2 steps) to 3.2 min (7 steps) on 16 vCPUs (AMD EPYC), summing to 15 min.", "r²SCAN single point, 3 runs (22 atoms, 128 k-points, spin-polarised): 16 to 22 s each on 16 vCPUs (AMD EPYC), summing to 58 s.", "r²SCAN single point with band energies, 3 runs (22 atoms, 128 k-points, bands at 116 k-points, spin-polarised): 37 to 44 s each on 16 vCPUs (AMD EPYC), summing to 2.1 min.", "Together these used 4.8 vCPU-hours."]}}